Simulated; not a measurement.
{"formula": "Na2Pb2O3", "space_group": "C2/m", "property": "one free layer's structure and bands, and the energy to peel it off the crystal", "method": {"name": "r²SCAN+rVV10, with HSE06 for the gap that is marked so", "program": "dft", "known_error": "In our tests its exfoliation energies lay within the wide scatter of measurements for three crystals and 35% under the one measurement for a fourth, the gaps of 11 monolayers were on average a fifth narrower than tunnelling spectra give on a substrate (which itself narrows them), and the ionisation energies of three dichalcogenides were within 0.15 eV of the usual values on a substrate, so that with the narrow gaps their affinities came out 0.4 to 0.6 eV too large, while wide-gap BN's ionisation energy was 1.5 eV too small. Those tests were all without HSE06."}, "notes": ["Here k is in the reciprocal vectors of the layer's cell.", "The layer's other figures leave out spin–orbit coupling.", "The layer was relaxed with about 14 Å of vacuum between its images, keeping its symmetry, and wasn't tested for distortions or unstable vibrations. Its cell is converged to about 0.3% by its stress, with any steps made between relaxations in fixed cells.", "The space group and the ground state are the bulk crystal's, as are the sizes of the errors in the later notes, though their warnings about the method hold for the layer too.", "The remaining notes are on the crystal's structure and ground state.", "The gap in r²SCAN+rVV10 is typically 20 to 30% too narrow, by our tests."], "caution": "Some of these results are doubtful; see the notes after them.", "structure": {"free_layer": {"layer_group_in_its_standard_setting": "c2/m11", "cell": {"a": 3.312, "b": 5.772, "gamma": 106.67}, "columns": ["element", "x", "y", "height_Å"], "atoms": [["Na", 0.6458, 0.2917, -0.746], ["Na", 0.3542, 0.7083, 0.746], ["Pb", 0.9115, 0.8231, -2.019], ["Pb", 0.0884, 0.1769, 2.019], ["O", 0.2892, 0.5784, -1.449], ["O", 0.0, 0.0, 0.0], ["O", 0.7108, 0.4216, 1.449]], "relaxed_in": "r²SCAN+rVV10"}, "bulk_crystal": {"cell": {"a": 11.177, "b": 3.313, "c": 6.695, "beta": 99.2}, "sites": [["Na", "4i", 0.3652, 0, 0.1106], ["Pb", "4i", 0.1176, 0, 0.3071], ["O", "2a", 0, 0, 0], ["O", "4i", 0.2664, 0, 0.7766]], "relaxed_in": "r²SCAN+rVV10", "starting_structure": "a calculated one from the Alexandria database"}}, "values": {"exfoliation_energy_meV_per_Å2": 18.4, "exfoliation_energy_meV_per_atom": 49, "exfoliation_energy_from_a_better_stacking_meV_per_Å2": 20.7, "layer_band_gap_eV": 3.11, "layer_gap_is_direct": false, "layer_least_direct_gap_eV": 3.33, "layer_valence_top_at": "a point near k = (0.42, 0.29)", "layer_conduction_bottom_at": "k = (0, 0.5)", "layer_band_gap_hse06_eV": 3.62, "layer_band_gap_with_spin_orbit_eV": 2.97, "layer_ionisation_energy_eV": 5.1, "layer_electron_affinity_eV": 1.99, "layer_magnetic_order": "none", "layer_thickness_between_outermost_nuclei_Å": 4.04, "layer_strain_when_freed_percent": {"least": -1.1, "greatest": 0.0}, "layer_spacing_in_the_crystal_Å": 6.61, "shortest_contact_between_layers_Å": 3.31}, "ground_state": {"method": "r²SCAN+rVV10", "program": "dft", "energy_above_hull_meV_per_atom": 39, "magnetic_order": "none"}, "notes_on_the_results": {"notes": ["By an estimate from runs of rigid layers, the crystal would gain 2.3 meV/Å² by sliding its layers to another stacking.", "Where the edges lie is less sure than the gap, since other valleys may come close.", "In HSE06, by the DFT code, at the same positions and without spin–orbit coupling, the layer's gap is 3.62 eV, indirect by 0.16 eV. The crystal's gap in HSE06 is 2.30 eV.", "In the DFT code's r²SCAN+rVV10, the layer's gap is 2.97 eV with spin–orbit coupling and 3.11 eV without.", "The shortest contact between the crystal's layers is Pb–O, which may be partly a chemical bond, unlike those in the van der Waals crystals of our tests.", "The remaining notes are on the crystal's structure and ground state.", "The crystal lies 39 meV per atom above another structure of this formula, one from our own calculations in space group C2/c."]}, "run_times": {"this_property": ["r²SCAN+rVV10 single point, 37 runs (7 atoms): from 4 s (24 k-points, cell with vacuum) to 14 s (112 k-points) on 4 vCPUs, summing to 4.7 min.", "r²SCAN+rVV10 relaxation in a fixed cell, 4 runs (7 atoms, 28 k-points, cell with vacuum): from 7 s (5 steps) to 7 s (4 steps) on 4 vCPUs (AMD EPYC), summing to 28 s.", "r²SCAN+rVV10 single point with band energies, 4 runs (7 atoms, 28 k-points, cell with vacuum): from 7 s (bands at 79 k-points) to 8 s (bands at 99 k-points) on 16 vCPUs (Intel Xeon), summing to 31 s.", "HSE06 single point with band energies, 2 runs (7 atoms): 9 s (80 k-points, bands at 4 k-points) and 19 s (20 k-points, bands at 7 k-points, cell with vacuum) on 16 vCPUs (Intel Xeon).", "r²SCAN+rVV10+SOC single point with band energies, 2 runs (7 atoms, 24 k-points, cell with vacuum): 10 s (bands at 12 k-points) and 11 s (with a search for the band edges over many further k-points) on 16 vCPUs (Intel Xeon).", "Together these used 42 vCPU-minutes."]}}